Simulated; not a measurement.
{"formula": "Tl2Zn(SO4)2·6H2O", "space_group": "P2_1/c", "property": "surface energy and band edges", "of": {"face": "(0 0 1)", "termination": "H (out of OH2), with half a plane of H at 0.22 Å, OH (out of OH2) at 0.46 Å, 2 O at 0.91 Å, H at 1.10 Å, Tl at 1.23 Å, O at 1.36 Å, SH at 1.57 Å, O at 1.69 Å, O at 1.99 Å, H at 2.17 Å, ZnO2 at 2.40 Å, H at 2.62 Å, O at 2.80 Å, O at 3.10 Å, SH at 3.23 Å, O at 3.43 Å, Tl at 3.57 Å, H at 3.69 Å, 2 O at 3.88 Å, OH2 at 4.35 Å, 2 H at 4.59 Å, OH2 at 4.83 Å and 2 O at 5.30 Å beneath it as cut"}, "method": {"name": "r²SCAN on a slab, with HSE06 for the band edges that are marked so", "program": "dft", "known_error": "In our tests on ten faces, ionisation energies were on average 0.4 eV off in HSE06 and 0.8 in r²SCAN, and up to 1.1 and 1.7 too low (MgO), and seven faces' affinities 0.3 and 0.4 eV off on average, and up to 0.9 and 1.2; the surface energy is untested."}, "notes": ["The band edges are the crystal's own, and leave out the face's states in the gap.", "The cut isn't flat, but goes round some atoms.", "The cut breaks 5.2 Tl–O (3.03 to 3.06 Å) bonds per nm², besides 10.4 H···O (1.71 to 1.80 Å) hydrogen bonds, for the two new faces together.", "The slab is bare and stoichiometric. A learned potential (PET-OMat) chose its cut and starting positions, from which r²SCAN relaxed it, with its middle held. A reconstruction may have been missed.", "The remaining notes are on the crystal's structure and ground state.", "The gap in r²SCAN is typically 20 to 30% too narrow, by our tests.", "With spin–orbit coupling a gap in r²SCAN is usually too narrow, so it needn't be nearer the real one than the gap without."], "caution": "Some of these results are doubtful; see the notes after them.", "structure": {"cell": {"a": 6.227, "b": 12.331, "c": 9.133, "beta": 105.96}, "sites": [["Tl", "4e", 0.3492, 0.1498, 0.6334], ["Zn", "2a", 0, 0, 0], ["H", "4e", 0.0048, 0.6886, 0.6472], ["H", "4e", 0.0711, 0.5982, 0.7729], ["H", "4e", 0.0917, 0.1253, 0.2483], ["H", "4e", 0.3209, 0.0925, 0.216], ["H", "4e", 0.3219, 0.6441, 0.5254], ["H", "4e", 0.3392, 0.5585, 0.4036], ["S", "4e", 0.2661, 0.6345, 0.0929], ["O", "4e", 0.0274, 0.1136, 0.8295], ["O", "4e", 0.0526, 0.6734, 0.1179], ["O", "4e", 0.1646, 0.1122, 0.1677], ["O", "4e", 0.2226, 0.5673, 0.9539], ["O", "4e", 0.3002, 0.5666, 0.4999], ["O", "4e", 0.3889, 0.5671, 0.225], ["O", "4e", 0.4077, 0.7289, 0.0805]], "relaxed_in": "r²SCAN", "starting_structure": "a calculated one from the Materials Project", "slab": {"atoms": 186, "thickness_A": 26.3, "surface_cell": {"a": 6.23, "b": 12.33, "gamma": 90.0}}}, "values": {"surface_energy_J_per_m2": 0.29, "ionisation_energy_eV": 6.76, "electron_affinity_eV": 1.63, "ionisation_energy_hse06_eV": 7.39, "electron_affinity_hse06_eV": 1.31, "gap_at_face_eV": 4.81, "filled_surface_states_above_valence_top_eV": 0.32, "tensile_surface_stress_averaged_over_directions_N_per_m": 0.2, "outer_atoms_move_out_from_slab_middle_A": {"H": -0.98}}, "ground_state": {"method": "r²SCAN", "program": "dft", "energy_above_hull_meV_per_atom": 0, "magnetic_order": "none"}, "notes_on_the_results": {"notes": ["Relaxing moves H atoms by up to 1.8 Å, so the values are of a face that has rearranged, and may no longer end as it was cut.", "The values leave out spin–orbit coupling, which takes the crystal's gap from 5.13 to 4.84 eV, and can move both band edges.", "The remaining notes are on the crystal's structure and ground state.", "The ground state's band edges weren't searched for again with spin–orbit coupling, so its gap with that may be too wide."]}, "run_times": {"this_property": ["The learned potential PET-OMat, first guess at the structure, which DFT may not use (62 atoms): 26 s on 4 vCPUs (AMD EPYC).", "The learned potential PET-OMat, screening and relaxations of candidate slabs, 4 runs: from 4.7 min (at most 128 atoms, 1 face) to 20 min (at most 200 atoms, 7 faces) on 16 vCPUs (AMD EPYC), summing to 46 min.", "r²SCAN relaxation in a fixed cell, 6 runs (cell with vacuum): from 23 s (62 atoms, 6 k-points, 9 steps) to 4.9 min (124 atoms, 6 k-points, 18 steps) on 16 vCPUs, summing to 15 min.", "r²SCAN single point, 11 runs: from 9 s (124 atoms, 2 k-points, cell with vacuum) to 95 s (124 atoms, 6 k-points, cell with vacuum) on 16 vCPUs, summing to 9.2 min.", "r²SCAN single point (62 atoms, 4 k-points, cell with vacuum): 56 s on 4 vCPUs (Intel Xeon).", "r²SCAN single point with band energies, 5 runs: from 14 s (62 atoms, 12 k-points, bands at 1 k-point) to 4.3 min (186 atoms, 8 k-points, bands at 14 k-points, cell with vacuum) on 16 vCPUs (Intel Xeon), summing to 11 min.", "HSE06 single point with band energies (62 atoms, 12 k-points, bands at 4 k-points): 53 s on 32 vCPUs (Intel Xeon).", "HSE06 single point, 3 runs (cell with vacuum): from 72 s (62 atoms, 4 k-points) to 2.8 min (124 atoms, 2 k-points) on 16 vCPUs (Intel Xeon), summing to 5.4 min.", "Together these used 23 vCPU-hours.", "These runs were for 3 cuts of its faces together."]}}